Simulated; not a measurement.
{"material": "amorphous Sc₀.₇Hf₀.₃O₁N₀.₄₃ on 4H-SiC", "family": "amorphous insulators on GaN and silicon carbide", "design": {"channel": "4H-SiC", "host": "Sc", "guest": "Hf", "share": 0.3, "nitrogen": 0.3}, "what": "one cell of amorphous Sc₀.₇Hf₀.₃O₁N₀.₄₃", "formula": "Hf13Sc31N19O44", "method": "Quenched from the melt with the learned potential PET-MAD, which also gave the vibrations, and relaxed with its cell in r²SCAN (our DFT code). The gap with vibrations is from one snapshot, so its difference from the gap at rest is noisy. A gap is at Γ. It passes over one filled level for every 20 anions, and up to as many empty ones that are spread over fewer than ten atoms. Our DFT code is version 0.2.0, and VASP is version 6.6.1, in our patched build r10. PET-MAD gives forces in two ways, as the gradient of its energy and by a quicker direct prediction, which needn't agree with it. This cell was quenched with the gradient, and the glasses in the method's own check against measurements with the direct forces. The optical permittivity is from r²SCAN in VASP.", "check_against_measurements": {"summary": "Barriers for holes were compared with 18 photoemission values from three groups, mostly of simple oxides on GaN. A change of insulator within one group's values was 0.63 eV off, against 1.03 eV for predicting no change, but among the metal oxides alone it was hardly better than predicting no change. Barriers for electrons failed the same check (1.6 eV off, no better than no change), and oxynitrides, the interface's own dipole and the other properties are unchecked.", "properties": {"barrier for holes": {"bar": "missed, with an error in a change of 0.63 eV, where 0.5 was allowed and predicting no change gives 1.03", "least_change_taken_as_resolved": "0.65 eV"}}, "failed": {"barrier for electrons": "an error in a change of 1.63 eV, against a bar of 0.50 and 1.60 for predicting no change"}}, "known_limit": "Against 12 measured cases on GaN and SiC, ten of this method's conduction edges were within about 0.8 eV, as often high as low. MgO's was about 3 eV too low, and that of an oxide of Al and Ti 1.5 eV too high. So a change in the barrier for electrons between insulators was no better than predicting none.", "caveats": ["By our own rule, a cell is partly crystallised if its cations' strongest Bragg peak is over half a perfect crystal's. Glassy ones have 0.15 to 0.4 of it, and some lie between.", "The hybrid's gaps of these glasses can miss those of real films by about 2 eV either way. Silica's is 9.9 eV against a measured 8.9 (Afanas'ev and Stesmans, 2000), and MgO's barriers on GaN are 2.3 eV for holes and 0.1 for electrons, against a measured 1.2 and 2.8 (Supardan and colleagues, 2019)."], "quench_ps": 13.8, "partly_crystallised": false, "density_g_cm3": 5.711, "optical_permittivity_zz": 5.1, "gap_ev": {"r2scan": 2.995, "hse06": 3.842, "dielectric_dependent_pbe0": 4.149, "dielectric_dependent_pbe0_with_vibrations": 4.06}, "cations": {"Hf": {"anions_around": 5.923, "median_bond_angstrom": 2.124}, "Sc": {"anions_around": 5.742, "median_bond_angstrom": 2.141}}, "largest_force_left_ev_angstrom": 0.052, "structure_from_learned_potential": {"lattice_angstrom": [[11.067, 0.0, 0.0], [0.0, 11.067, 0.0], [0.0, 0.0, 11.067]], "sites_fractional": [["Sc", 0.4388, 0.9106, 0.8758], ["Hf", 0.9531, 0.922, 0.5197], ["Sc", 0.5121, 0.4375, 0.1223], ["O", 0.4638, 0.4152, 0.2957], ["Hf", 0.9994, 0.3659, 0.0935], ["O", 0.1118, 0.7723, 0.1168], ["Hf", 0.5206, 0.6686, 0.6457], ["Sc", 0.9568, 0.0219, 0.791], ["O", 0.2714, 0.1736, 0.3732], ["N", 0.8113, 0.1375, 0.8705], ["O", 0.1267, 0.4978, 0.0404], ["Sc", 0.4698, 0.0348, 0.1907], ["Sc", 0.5664, 0.503, 0.4208], ["O", 0.8146, 0.9739, 0.1077], ["O", 0.3202, 0.2375, 0.8632], ["N", 0.5864, 0.9229, 0.2824], ["O", 0.5439, 0.1622, 0.303], ["N", 0.9127, 0.5831, 0.4309], ["Hf", 0.5028, 0.7739, 0.3511], ["Sc", 0.4285, 0.2668, 0.3887], ["Hf", 0.9342, 0.3142, 0.751], ["Hf", 0.707, 0.133, 0.708], ["O", 0.8426, 0.8762, 0.8607], ["O", 0.8746, 0.7196, 0.1626], ["Sc", 0.0178, 0.7338, 0.2833], ["N", 0.5134, 0.0235, 0.0091], ["O", 0.7846, 0.1466, 0.3609], ["Hf", 0.2282, 0.1141, 0.7576], ["Sc", 0.9493, 0.0918, 0.0651], ["O", 0.6027, 0.8305, 0.5518], ["N", 0.5611, 0.0975, 0.5626], ["Sc", 0.2554, 0.7028, 0.4281], ["N", 0.8378, 0.8718, 0.3776], ["N", 0.6027, 0.2823, 0.0668], ["O", 0.4194, 0.0596, 0.7557], ["O", 0.6223, 0.9633, 0.7882], ["Sc", 0.4496, 0.2211, 0.66], ["O", 0.2502, 0.9605, 0.8637], ["Sc", 0.0639, 0.4608, 0.3571], ["Sc", 0.0353, 0.5404, 0.8686], ["O", 0.2789, 0.2731, 0.6393], ["O", 0.0525, 0.079, 0.4584], ["O", 0.1172, 0.2317, 0.0311], ["N", 0.885, 0.7659, 0.6118], ["Sc", 0.0099, 0.6283, 0.5899], ["Sc", 0.9583, 0.1793, 0.3259], ["O", 0.6366, 0.7132, 0.7908], ["O", 0.3374, 0.773, 0.9689], ["N", 0.3722, 0.507, 0.0309], ["O", 0.4373, 0.6373, 0.4788], ["Sc", 0.8298, 0.4216, 0.5074], ["Sc", 0.2679, 0.4697, 0.6482], ["O", 0.6691, 0.7964, 0.0328], ["O", 0.3692, 0.7185, 0.2506], ["N", 0.6549, 0.6717, 0.3216], ["O", 0.3994, 0.8075, 0.7139], ["O", 0.1963, 0.6663, 0.609], ["N", 0.8219, 0.0103, 0.6278], ["O", 0.5032, 0.3547, 0.5381], ["Sc", 0.6763, 0.0244, 0.4256], ["Sc", 0.2162, 0.9963, 0.4082], ["O", 0.2746, 0.0382, 0.5856], ["O", 0.8808, 0.6376, 0.9278], ["Sc", 0.9632, 0.7889, 0.9883], ["Sc", 0.76, 0.3038, 0.9666], ["Sc", 0.2056, 0.1753, 0.1848], ["N", 0.1567, 0.6139, 0.3061], ["O", 0.1097, 0.8366, 0.418], ["O", 0.672, 0.5345, 0.0983], ["O", 0.3658, 0.8774, 0.4463], ["O", 0.0725, 0.9249, 0.6808], ["O", 0.9704, 0.3153, 0.4583], ["Hf", 0.7438, 0.84, 0.2143], ["Sc", 0.7881, 0.5542, 0.2399], ["Sc", 0.1349, 0.2451, 0.5263], ["Sc", 0.2505, 0.3681, 0.9762], ["O", 0.6842, 0.4683, 0.8663], ["N", 0.668, 0.5558, 0.577], ["O", 0.9484, 0.492, 0.2098], ["Sc", 0.7018, 0.9702, 0.9607], ["N", 0.4465, 0.5259, 0.7293], ["N", 0.8566, 0.2477, 0.1348], ["O", 0.0516, 0.0683, 0.2104], ["O", 0.288, 0.9973, 0.1843], ["N", 0.9909, 0.4761, 0.6863], ["Sc", 0.6985, 0.253, 0.2386], ["Hf", 0.7079, 0.6347, 0.9486], ["Hf", 0.4778, 0.1964, 0.9605], ["Sc", 0.1912, 0.8108, 0.7439], ["N", 0.7684, 0.3075, 0.6546], ["O", 0.0929, 0.7228, 0.8615], ["O", 0.0944, 0.3064, 0.2566], ["O", 0.7183, 0.4095, 0.347], ["N", 0.9299, 0.3826, 0.9203], ["O", 0.2195, 0.4881, 0.8239], ["Hf", 0.4468, 0.9564, 0.599], ["Hf", 0.7497, 0.8446, 0.7092], ["N", 0.0595, 0.1789, 0.7233], ["O", 0.1894, 0.423, 0.4904], ["Hf", 0.623, 0.4251, 0.7063], ["Sc", 0.2453, 0.629, 0.1424], ["Sc", 0.773, 0.7037, 0.4716], ["Sc", 0.3552, 0.6029, 0.8826], ["O", 0.0379, 0.9652, 0.9633], ["Sc", 0.2094, 0.9037, 0.0397], ["O", 0.5683, 0.2545, 0.7951], ["O", 0.3583, 0.2432, 0.0983]]}, "structure_after_r2scan": {"lattice_angstrom": [[11.063, 0.155, -0.251], [0.155, 11.123, 0.039], [-0.251, 0.039, 11.077]], "sites_fractional": [["Sc", 0.4356, 0.9164, 0.8641], ["Hf", 0.9516, 0.9241, 0.5208], ["Sc", 0.5156, 0.4392, 0.1305], ["O", 0.478, 0.3953, 0.3053], ["Hf", 0.008, 0.3677, 0.1006], ["O", 0.1135, 0.7631, 0.1159], ["Hf", 0.5275, 0.6765, 0.6426], ["Sc", 0.9524, 0.0264, 0.8031], ["O", 0.3246, 0.1358, 0.3396], ["N", 0.812, 0.1506, 0.8712], ["O", 0.1287, 0.4934, 0.03], ["Sc", 0.4629, 0.0454, 0.1899], ["Sc", 0.5696, 0.5111, 0.4132], ["O", 0.8118, 0.978, 0.1134], ["O", 0.3324, 0.2393, 0.8439], ["N", 0.5776, 0.9183, 0.2752], ["O", 0.5704, 0.1529, 0.3047], ["N", 0.9163, 0.5899, 0.43], ["Hf", 0.4894, 0.7682, 0.3234], ["Sc", 0.4546, 0.2402, 0.4053], ["Hf", 0.9039, 0.3039, 0.7783], ["Hf", 0.6973, 0.13, 0.6986], ["O", 0.8452, 0.8831, 0.8652], ["O", 0.8717, 0.7211, 0.1679], ["Sc", 0.023, 0.7274, 0.2836], ["N", 0.5163, 0.026, 0.0028], ["O", 0.8009, 0.1431, 0.3691], ["Hf", 0.207, 0.0914, 0.722], ["Sc", 0.9513, 0.0891, 0.0838], ["O", 0.6123, 0.8311, 0.5567], ["N", 0.5488, 0.1072, 0.5521], ["Sc", 0.251, 0.7098, 0.4535], ["N", 0.8268, 0.8763, 0.3816], ["N", 0.6043, 0.2835, 0.0773], ["O", 0.406, 0.0483, 0.7354], ["O", 0.6252, 0.9694, 0.7831], ["Sc", 0.4309, 0.2143, 0.6777], ["O", 0.2499, 0.9727, 0.8633], ["Sc", 0.0709, 0.4653, 0.3603], ["Sc", 0.0277, 0.5351, 0.8699], ["O", 0.2591, 0.2621, 0.6221], ["O", 0.0491, 0.0722, 0.4656], ["O", 0.1171, 0.2326, 0.0334], ["N", 0.8936, 0.7668, 0.6152], ["Sc", 0.0178, 0.617, 0.5936], ["Sc", 0.9727, 0.1871, 0.3424], ["O", 0.6484, 0.7134, 0.7851], ["O", 0.3247, 0.7694, 0.9254], ["N", 0.3712, 0.4886, 0.0247], ["O", 0.4374, 0.6409, 0.4711], ["Sc", 0.8263, 0.4277, 0.5219], ["Sc", 0.31, 0.4542, 0.6416], ["O", 0.6708, 0.7962, 0.026], ["O", 0.3857, 0.7064, 0.1971], ["N", 0.651, 0.6663, 0.3207], ["O", 0.4086, 0.8153, 0.6974], ["O", 0.1887, 0.6955, 0.6215], ["N", 0.821, 0.0104, 0.6305], ["O", 0.4712, 0.3616, 0.5666], ["Sc", 0.6784, 0.0262, 0.4166], ["Sc", 0.2004, 0.9973, 0.3906], ["O", 0.2678, 0.0203, 0.5623], ["O", 0.8782, 0.6377, 0.9301], ["Sc", 0.9622, 0.7856, 0.9908], ["Sc", 0.755, 0.3161, 0.9855], ["Sc", 0.2159, 0.1743, 0.1823], ["N", 0.1725, 0.6143, 0.3135], ["O", 0.1031, 0.8365, 0.4148], ["O", 0.6799, 0.5271, 0.0971], ["O", 0.3602, 0.8657, 0.4253], ["O", 0.0816, 0.9476, 0.6944], ["O", 0.9725, 0.3304, 0.457], ["Hf", 0.7395, 0.8429, 0.2122], ["Sc", 0.7951, 0.5549, 0.2466], ["Sc", 0.0857, 0.3254, 0.6017], ["Sc", 0.2494, 0.3525, 0.961], ["O", 0.6847, 0.4629, 0.8644], ["N", 0.6669, 0.5502, 0.5761], ["O", 0.9617, 0.5015, 0.2112], ["Sc", 0.6997, 0.9713, 0.9594], ["N", 0.4534, 0.5411, 0.7344], ["N", 0.8676, 0.2526, 0.1472], ["O", 0.0679, 0.07, 0.2288], ["O", 0.2895, 0.9901, 0.1567], ["N", 0.9674, 0.4581, 0.6845], ["Sc", 0.7097, 0.2556, 0.2501], ["Hf", 0.7075, 0.6304, 0.9474], ["Hf", 0.4827, 0.2, 0.9621], ["Sc", 0.1914, 0.8083, 0.7623], ["N", 0.7552, 0.3029, 0.6476], ["O", 0.0817, 0.7181, 0.8623], ["O", 0.1148, 0.3104, 0.2655], ["O", 0.7258, 0.4134, 0.3514], ["N", 0.9223, 0.393, 0.9346], ["O", 0.2199, 0.4757, 0.8037], ["Hf", 0.4424, 0.954, 0.5786], ["Hf", 0.7557, 0.8454, 0.7085], ["N", 0.0469, 0.1917, 0.7399], ["O", 0.1639, 0.4777, 0.5299], ["Hf", 0.6136, 0.4198, 0.7039], ["Sc", 0.2394, 0.6148, 0.1432], ["Sc", 0.773, 0.7098, 0.472], ["Sc", 0.3472, 0.5903, 0.8779], ["O", 0.0366, 0.9646, 0.9755], ["Sc", 0.211, 0.8952, 0.0307], ["O", 0.5678, 0.2501, 0.7962], ["O", 0.3603, 0.2303, 0.0897]]}, "run_times": ["r²SCAN and HSE06 on the channel's crystal in our DFT code (8 atoms): 8 s on 16 vCPUs (Intel Xeon).", "melt and quench of the insulator on the channel with PET-MAD, 10 runs (276 atoms): 766 to 2,178 s each on 16 vCPUs (AMD EPYC, Intel Xeon).", "r²SCAN relaxation of the stack in our DFT code, 10 runs (372 atoms): 337 to 952 s each on 16 vCPUs (Intel Xeon).", "melt, quench and vibrations of the glass with PET-MAD, on its energy's gradient, 6 runs (107 atoms): 3,711 to 3,853 s each on 4 vCPUs (AMD EPYC).", "r²SCAN relaxation of the glass in our DFT code, 6 runs (107 atoms): 120 to 428 s each on 16 vCPUs (AMD EPYC, Intel Xeon).", "levels of the glass in our DFT code, once with HSE06 and twice with dielectric-dependent PBE0, 6 runs (107 atoms): 414 to 882 s each on 16 vCPUs (AMD EPYC, Intel Xeon)."]}